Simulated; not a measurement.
{"formula": "Y8CP3Te4", "space_group": "R-3m", "property": "electric field gradients and quadrupole couplings", "method": {"name": "r²SCAN+rVV10", "program": "dft", "known_error": "In our tests on 74 crystals, 83 quadrupole couplings of various elements lay typically 10% from the measured ones, and within 25% four times in five, though small ones can be far off."}, "notes": ["The gradients are for atoms at rest. Vzz is the tensor's principal value of largest size. A site's number counts its element's sites in the structure's order.", "Spin–orbit coupling is left out, which can move the gradients at and beside Te. In our tests it moved some heavy elements' by next to nothing, and Bi's in Bi₂Se₃ by over half."], "caution": "Some of these results are doubtful; see the notes after them.", "values": {"sites": {"Y1": {"Vzz_1e21_V_per_m2": 1.04, "asymmetry": 0.0}, "Y2": {"Vzz_1e21_V_per_m2": -1.11, "asymmetry": 0.47}, "C": {"Vzz_1e21_V_per_m2": 0.11, "asymmetry": 0.0, "Vzz_axis": "along c"}, "P": {"Vzz_1e21_V_per_m2": -0.47, "asymmetry": 0.05}, "Te1": {"Vzz_1e21_V_per_m2": 5.26, "asymmetry": 0.0}, "Te2": {"Vzz_1e21_V_per_m2": 6.72, "asymmetry": 0.72}}}, "structure": {"cell": {"a": 8.106, "c": 20.963}, "sites": [["Y", "6c", 0, 0, 0.2628], ["Y", "18h", 0.1561, 0.8439, 0.0674], ["C", "3a", 0, 0, 0], ["P", "9e", 0.5, 0, 0], ["Te", "3b", 0, 0, 0.5], ["Te", "9d", 0.5, 0, 0.5]], "relaxed_in": "r²SCAN+rVV10", "starting_structure": "a calculated one from the Alexandria database"}, "ground_state": {"method": "r²SCAN+rVV10", "program": "dft", "energy_above_hull_meV_per_atom": 19, "magnetic_order": "none"}, "notes_on_the_results": {"notes": ["At C, a coarser mesh of k-points changes the gradient by 7%.", "By Löwdin's projections, C's p orbital along the axis of Vzz holds 1.18 electrons, and the two across it 1.17 each on average. These counts move charge from anions to cations, so they compare only between sites with like neighbours, and to about 0.03 electron. In our tests an imbalance of under 0.2 electron followed the gradient poorly.", "At Y1, Y2, P, Te1 and Te2, a coarser mesh of k-points may change the gradient by up to a quarter, or by 0.04 × 10²¹ V/m² where it is small."]}, "run_times": {"this_property": ["r²SCAN+rVV10 single point with electric field gradients, 2 runs (16 atoms): 12 s (6×6×6 k-mesh) and 17 s (8×8×8 k-mesh) on 16 vCPUs (AMD EPYC).", "r²SCAN+rVV10 single point (16 atoms, 8×8×8 k-mesh): 30 s on 16 vCPUs (AMD EPYC).", "Together these used 16 vCPU-minutes."]}}